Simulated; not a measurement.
{"formula": "Gd2W2O9", "space_group": "P-1", "property": "electric field gradients and quadrupole couplings", "method": {"name": "r²SCAN", "program": "dft", "known_error": "In our tests on 74 crystals, none a known magnet or with a U, 83 quadrupole couplings lay typically 10% from the measured ones, but small ones can be far off, and in four salts with nearly degenerate d orbitals Fe's Mössbauer splittings were mostly 1.6 to 3 times too large."}, "notes": ["The gradients are for atoms at rest. Vzz is the tensor's principal value of largest size. A coupling is the size of eQVzz/h, for the isotope's tabulated quadrupole moment Q (Stone, IAEA, INDC(NDS)-0833, 2021). A site's number counts its element's sites in the structure's order.", "Spin–orbit coupling is left out, which can move the gradients at and beside Gd and W. In our tests it moved some heavy elements' by next to nothing, and Bi's in Bi₂Se₃ by over half.", "The gradient at Gd1 and Gd2 is less sure than the known error says: in our tests on three metals, Gd's was 0.4 to 1.6 times the measured one.", "We haven't compared a gradient at W1 and W2 with measurement, so the known error doesn't cover it.", "The gradients are those of the magnetic state, whose order, uneven filling of the orbitals or slight distortion can give a site a gradient or an asymmetry that the structure's symmetry forbids. Where it makes a site's atoms differ, the largest is given. An NQR line leaves out the hyperfine field of that order, which would split it.", "The remaining notes are on the crystal's structure and ground state.", "In a wide-gap oxide of Ti, V, Nb, Ta, Mo or W, the gap in r²SCAN is typically 0 to 15% below the measured edge of absorption, by our tests.", "r²SCAN can choose the wrong magnetic order, or give one to a crystal that really has none."], "caution": "Some of these results are doubtful; see the notes after them.", "values": {"sites": {"Gd1": {"Vzz_1e21_V_per_m2": 10.1, "asymmetry": 0.78, "isotope": "155Gd", "quadrupole_coupling_size_MHz": 310, "highest_NQR_line_MHz": 170}, "Gd2": {"Vzz_1e21_V_per_m2": -15.5, "asymmetry": 0.6, "isotope": "155Gd", "quadrupole_coupling_size_MHz": 475, "highest_NQR_line_MHz": 252}, "W1": {"Vzz_1e21_V_per_m2": -39.8, "asymmetry": 0.85}, "W2": {"Vzz_1e21_V_per_m2": -26.3, "asymmetry": 0.82}, "O1": {"Vzz_1e21_V_per_m2": -2.61, "asymmetry": 0.76, "Vzz_axis": "at 79° to its shortest bond (to W)", "isotope": "17O", "quadrupole_coupling_size_MHz": 1.61, "highest_NQR_line_MHz": 0.445}, "O2": {"Vzz_1e21_V_per_m2": 2.91, "asymmetry": 0.87, "Vzz_axis": "towards a neighbouring W", "isotope": "17O", "quadrupole_coupling_size_MHz": 1.8, "highest_NQR_line_MHz": 0.487}, "O3": {"Vzz_1e21_V_per_m2": -2.21, "asymmetry": 0.41, "Vzz_axis": "at 73° to its shortest bond (to W)", "isotope": "17O", "quadrupole_coupling_size_MHz": 1.37, "highest_NQR_line_MHz": 0.398}, "O4": {"Vzz_1e21_V_per_m2": 1.32, "asymmetry": 0.75, "Vzz_axis": "at 47° to its shortest bond (to W)", "isotope": "17O", "quadrupole_coupling_size_MHz": 0.82, "highest_NQR_line_MHz": 0.226}, "O5": {"Vzz_1e21_V_per_m2": -2.3, "asymmetry": 0.97, "Vzz_axis": "at 55° to its shortest bond (to W)", "isotope": "17O", "quadrupole_coupling_size_MHz": 1.42, "highest_NQR_line_MHz": 0.379}, "O6": {"Vzz_1e21_V_per_m2": 2.59, "asymmetry": 0.87, "Vzz_axis": "at 25° to its shortest bond (to W)", "isotope": "17O", "quadrupole_coupling_size_MHz": 1.6, "highest_NQR_line_MHz": 0.432}, "O7": {"Vzz_1e21_V_per_m2": -5.26, "asymmetry": 0.98, "isotope": "17O", "quadrupole_coupling_size_MHz": 3.25, "highest_NQR_line_MHz": 0.863}, "O8": {"Vzz_1e21_V_per_m2": 2.78, "asymmetry": 0.89, "Vzz_axis": "at 15° to its shortest bond (to W)", "isotope": "17O", "quadrupole_coupling_size_MHz": 1.72, "highest_NQR_line_MHz": 0.464}, "O9": {"Vzz_1e21_V_per_m2": 3.94, "asymmetry": 0.57, "Vzz_axis": "at 35° to its shortest bond (to W)", "isotope": "17O", "quadrupole_coupling_size_MHz": 2.44, "highest_NQR_line_MHz": 0.692}}}, "structure": {"cell": {"a": 6.753, "b": 7.064, "c": 7.338, "alpha": 71, "beta": 84.47, "gamma": 82.85}, "sites": [["Gd", "2i", 0.1161, 0.283, 0.3842], ["Gd", "2i", 0.3503, 0.7382, 0.8437], ["W", "2i", 0.2262, 0.2657, 0.945], ["W", "2i", 0.3421, 0.7939, 0.3635], ["O", "2i", 0.0017, 0.7591, 0.9049], ["O", "2i", 0.1399, 0.6444, 0.3722], ["O", "2i", 0.1706, 0.4888, 0.7476], ["O", "2i", 0.184, 0.9085, 0.5404], ["O", "2i", 0.2339, 0.0611, 0.8499], ["O", "2i", 0.3157, 0.4285, 0.0892], ["O", "2i", 0.3519, 0.0662, 0.2165], ["O", "2i", 0.4633, 0.3007, 0.4689], ["O", "2i", 0.4694, 0.738, 0.1432]], "relaxed_in": "r²SCAN", "starting_structure": "a calculated one from the Materials Project"}, "ground_state": {"method": "r²SCAN", "program": "dft", "energy_above_hull_meV_per_atom": 22, "magnetic_order": "antiferromagnetic", "kind_of_order_is_decided_in_this_method": false}, "notes_on_the_results": {"notes": ["By Löwdin's projections, O2's p orbital along the axis of Vzz holds 1.55 electrons, and the two across it 1.66 each on average; O7's p orbital along the axis of Vzz holds 1.72 electrons, and the two across it 1.62 each on average; O9's p orbital along the axis of Vzz holds 1.59 electrons, and the two across it 1.68 each on average. These counts move charge from anions to cations, so they compare only between sites with like neighbours, and to about 0.03 electron. In our tests an imbalance of under 0.2 electron followed the gradient poorly.", "Where the asymmetry is near 1, Vzz's sign and axis say little.", "The remaining notes are on the crystal's structure and ground state.", "The crystal lies 22 meV per atom above another structure of this formula, one from the Materials Project in space group P2_1/c.", "The magnetic order is undecided, since the lowest states are too close to rank with confidence."]}, "run_times": {"this_property": ["r²SCAN single point with electric field gradients (26 atoms, 120 k-points, spin-polarised): 6.2 min on 16 vCPUs (Intel Xeon).", "r²SCAN single point (26 atoms, 120 k-points, spin-polarised): 3.3 min on 16 vCPUs (AMD EPYC).", "Together these used 2.5 vCPU-hours."]}}